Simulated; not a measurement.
{"formula": "MnAuZn", "space_group": "P-62m", "property": "magnetic ground state among collinear orders", "method": {"name": "r²SCAN", "program": "dft", "known_error": "On metals of V to Ni other than oxides and halides in our tests, it told rightly whether a magnet has a net moment or is an antiferromagnet in 82 of 96, made strong magnets' net moments 14% too large on average, and gave moments to 13 of 22 that have no magnetic order. Its competing phases and elements may have used any of our builds. Put on one zero, their energies agreed within 0.13 meV per atom in nine of ten, but about one magnetic run in fifty ended in another state."}, "notes": ["The moments are spins alone, and a site's is that within a sphere whose radius is about 0.4 of its atom's shortest bond.", "A label such as Au1 counts that element's sites, in the structure's order.", "The values with spin–orbit coupling rest on a further run, with no atom moved and the spins started along c. All the others leave it out.", "Moments that are too large can reverse the polarisation's sign, as they do in iron.", "In our tests r²SCAN made most magnetic metals' net moments too large, a few by over half. A weak moment can be several times too large, and even a large one may not be real.", "r²SCAN's large moments on Mn made several metals' volumes over 5% too large in our tests."], "caution": "Some of these results are doubtful; see the notes after them.", "structure": {"cell": {"a": 7.394, "c": 3.024}, "sites": [["Mn", "3f", 0.3744, 0, 0], ["Au", "1a", 0, 0, 0], ["Au", "2d", "1/3", "2/3", 0.5], ["Zn", "3g", 0.7047, 0, 0.5]], "relaxed_in": "r²SCAN", "starting_structure": "a calculated one from the Alexandria database"}, "values": {"magnetic_order": "ferromagnetic", "kind_of_order_is_decided_in_this_method": true, "net_moment_μB_per_formula_unit": 4.06, "magnetisation_T": 0.99, "site_moments_μB": {"Mn": 4.1, "Au1": 0.03, "Au2": 0.08, "Zn": -0.07}, "spin_polarisation_at_fermi_level_percent": -34, "with_spin_orbit": {"sizes_of_spin_moments_μB": {"Mn": 4.1}, "net_spin_moment_μB_per_formula_unit": 4.09}, "without_it_on_the_same_k_points": {"sizes_of_spin_moments_μB": {"Mn": 4.1}, "net_spin_moment_μB_per_formula_unit": 4.07}, "list_of_orders": [{"order": "parallel spins", "energy_meV_per_magnetic_atom": 0}, {"order": "spins opposed in all of the Mn–Mn pairs at 3.05 Å, none at 4.02 Å and none at 4.79 Å", "energy_meV_per_magnetic_atom": 9.1}, {"order": "spins opposed in none of the Mn–Mn pairs at 3.05 Å, 2/3 at 4.02 Å and none at 4.79 Å", "energy_meV_per_magnetic_atom": 18.2}, {"order": "spins opposed in none of the Mn–Mn pairs at 3.05 Å, 1/3 at 4.02 Å and 2/3 at 4.79 Å", "energy_meV_per_magnetic_atom": 25}]}, "ground_state": {"method": "r²SCAN", "program": "dft", "energy_above_hull_meV_per_atom": 22}, "notes_on_the_results": {"notes": ["By their coarse meshes of k-points, the list's energies can be several meV off.", "The polarisation is averaged over about 0.1 eV, and is negative since it favours the minority spin.", "This is the lowest state found from nine collinear starts. The list's distances and energies, per Mn, are from rougher runs with fewer k-points, on the structure relaxed from parallel spins. With the two compared states relaxed and with the full k-points, the best other state lies 4.6 meV per Mn higher. The list leaves out further states, from +33 up."]}}